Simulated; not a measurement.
{"formula": "Mg3FeCl8", "space_group": "C2/m", "property": "refractive index and optical absorption", "method": {"name": "r²SCAN+U+rVV10 by independent particles, moved to HSE06's gap, without excitons, local fields, phonons or spin–orbit coupling", "program": "dft", "known_error": "We have no test on magnets, and in our tests on 54 other crystals with direct gaps over 1.2 eV, it missed the refractive index measured below the gap by 3% on average."}, "notes": ["In a magnet one shift for all transitions is crude, and those within an ion's own shell, which colour many such crystals, are missing. Local fields would lower the index and the absorption most for light polarised perpendicular to its layers. In our tests on four layered semiconductors, that index less the one within the layers was 0.2 to 0.6 too high, so a large birefringence may be half the real one, and a small one many times too small or of the wrong sign.", "The onsets share the error of HSE06's gap. In our tests on 44 magnetic insulators of 3d metals, HSE06 missed the measured gap, mostly an edge of absorption, by 0.7 eV on average, and was usually too wide.", "The remaining notes are on the crystal's structure and ground state.", "In our tests on five chlorides and bromides, the gap in r²SCAN with a U was up to 1.5 eV too narrow.", "r²SCAN+U+rVV10 can choose the wrong magnetic order, or give one to a crystal that really has none."], "caution": "Some of these results are doubtful; see the notes after them.", "values": {"refractive_index_at_long_wavelengths": 1.75, "electronic_permittivity": 3.06, "refractive_index_at_589_nm": 1.77, "refractive_index_at_589_nm_by_polarisation": {"perpendicular to the ab plane": 1.75, "along a": 1.78, "along b": 1.79}, "birefringence_at_long_wavelengths": 0.038, "birefringence_at_589_nm": 0.041, "abbe_number": 46, "onset_of_direct_absorption_at_1_per_μm_eV": 5.27, "onset_above_band_gap_eV": 1.36, "onset_of_direct_absorption_at_10_per_μm_eV": 6.32, "direct_absorption_at_589_nm_per_μm": 0, "efficiency_of_an_ideal_solar_cell_0.5_μm_thick_by_direct_absorption_percent": 0.0}, "structure": {"cell": {"a": 12.556, "b": 7.206, "c": 7.174, "beta": 125.55}, "sites": [["Mg", "2a", 0, 0, 0], ["Mg", "4e", 0.25, 0.25, 0], ["Fe", "2b", 0, 0.5, 0], ["Cl", "4i", 0.2437, 0, 0.2343], ["Cl", "4i", 0.2546, 0, 0.7656], ["Cl", "8j", 0.0049, 0.2519, 0.7645]], "relaxed_in": "r²SCAN+U+rVV10 (U = 2.5 eV on Fe)", "starting_structure": "a guess, made by putting other elements into another crystal's structure, and relaxing or resizing it with learned potentials"}, "ground_state": {"method": "r²SCAN+U+rVV10", "program": "dft", "energy_above_hull_meV_per_atom": 1, "magnetic_order": "antiferromagnetic"}, "notes_on_the_results": {"notes": ["Every transition is moved up by 0.65 eV, which makes the least direct gap 3.91 eV, as in HSE06. That is also its band gap, to within 0.02 eV.", "The transition across r²SCAN+U+rVV10's least direct gap is forbidden or nearly so: its Kane energy 2|p|²/m is under 0.01 eV. No transition at that point up to 3.0 eV higher has a mean Kane energy of 1 eV.", "Direct absorption that is under 1 per μm, but can still matter in a thick piece, begins at the least direct gap of 3.91 eV.", "Some polarisation reaches 1 per μm at 4.60 eV, but from 4.67 to 5.22 eV none does, and only at 5.28 eV do they all. The first polarisation lies at 7° from b and the last at 26° from c, 70° apart. In between, the strongest absorption falls back to 0.20 per μm, at 4.94 eV.", "Up to 11 eV, the mean ε₂, smoothed by 0.1 eV, has peaks of 0.61 at 6.3 eV and 5.9 at 9.9 eV.", "A weaker band lies below the main absorption, and the onset at 1 per μm may be either's.", "The remaining notes are on the crystal's structure and ground state.", "The crystal's structure is within 0.1 Å of space group R-3m.", "The spins lie 7.2 Å or more apart and hardly couple, so they would be paramagnetic at all but the lowest temperatures."]}, "run_times": {"this_property": ["HSE06 single point with band energies (24 atoms, 12 k-points, bands at 7 k-points, spin-polarised): 3.5 min on 16 vCPUs (Intel Xeon).", "r²SCAN+U+rVV10 single point with independent-particle optics (24 atoms, 72 k-points, 36-point k-mesh for the optics, 211 bands, k·p interpolation between the k-points, spin-polarised): 2.4 min on 16 vCPUs (Intel Xeon).", "r²SCAN+U+rVV10 single point with independent-particle optics (24 atoms, 72 k-points, 1 k-point for the optics, 56 empty bands, spin-polarised): 2.8 min on 16 vCPUs (Intel Xeon).", "Together these used 2.3 vCPU-hours."]}}